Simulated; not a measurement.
{"formula": "CuFeAlS4", "space_group": "P4_122", "property": "plasma frequency and Fermi velocity", "method": {"name": "r²SCAN", "program": "The DFT code and BoltzTraP2 26.3.1", "known_error": "In our tests on 28 metals, its plasma frequencies missed the measured ones by 13% in the median and were mostly too high, most of all in the magnets Fe and FeSn, at 1.7 and 2.6 times the measured."}, "notes": ["BoltzTraP2 interpolated the bands from 7050 irreducible k-points. The sums over the Fermi surface are at 300 K, without spin–orbit coupling, averaged over magnetic domains. The plasma frequency is Drude's, unscreened. All electrons are taken to have one mean free path λ, which isn't calculated. Correlations that make electrons heavier are left out.", "These are the figures of the magnetic order that is given, and can change much with that order.", "The remaining notes are on the crystal's structure and ground state.", "r²SCAN can give a metal moments that are too large, or that the real one lacks, and can choose the wrong order."], "caution": "Some of these results are doubtful; see the notes after them.", "structure": {"cell": {"a": 6.914, "c": 9.712}, "sites": [["Cu", "4c", 0.2462, 0.2462, 0.375], ["Fe", "4a", 0, 0.247, 0], ["Al", "4b", 0.5, 0.2496, 0], ["S", "8d", 0.015, 0.2431, 0.7614], ["S", "8d", 0.2431, 0.4804, 0.9968]], "relaxed_in": "r²SCAN", "starting_structure": "a calculated one from the Open Quantum Materials Database"}, "values": {"plasma_frequency_eV": 0.34, "rms_fermi_velocity_1e5_m_per_s": 1.24, "resistivity_times_mean_free_path_1e-16_ohm_m2": 587, "lowest_plasma_frequency_eV": 0.32, "highest_plasma_frequency_eV": 0.38, "resistivity_times_mean_free_path_along_best_axis_1e-16_ohm_m2": 476, "resistivity_times_mean_free_path_along_worst_axis_1e-16_ohm_m2": 665}, "ground_state": {"method": "r²SCAN", "program": "dft", "energy_above_hull_meV_per_atom": 59, "magnetic_order": "antiferromagnetic"}, "notes_on_the_results": {"notes": ["The plasma frequency is 0.32 eV in the ab plane and 0.38 along c, with a root mean square of 0.34. On their own k-mesh, these sums have 0.048 states per eV and atom at the Fermi level.", "The resistivity times λ is 665 × 10⁻¹⁶ Ω m² in the ab plane and 476 along c, with a harmonic mean of 587.", "In this method it has few carriers, whose number rests on a slight overlap of the bands, so these figures are only rough.", "The remaining notes are on the crystal's structure and ground state.", "In its magnetic order, a distortion strains the crystal by up to 0.4% and shifts atoms by up to 0.02 Å, which is averaged out in the structure that is given.", "The ground state's bands, in r²SCAN, touch or overlap only slightly, and that functional can close a real gap."]}, "run_times": {"this_property": ["r²SCAN single point with band energies, 40 runs (28 atoms, 192 k-points, spin-polarised): from 2.0 min (bands at 48 k-points) to 5.5 min (bands at 310 k-points) on 16 vCPUs, summing to 2.4 h.", "BoltzTraP2, band interpolation and Boltzmann transport, 5 runs (28 atoms, 14 bands): from 3 s (48 irreducible k-points) to 35 s (2,480 irreducible k-points) on 4 vCPUs (AMD EPYC), summing to 54 s.", "BoltzTraP2, band interpolation and Boltzmann transport (28 atoms, 14 bands, 7,050 irreducible k-points): 2.1 min on 32 vCPUs (AMD EPYC).", "Together these used 39 vCPU-hours."]}}